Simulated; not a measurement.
{"formula": "GaPSe2S2", "space_group": "P1", "property": "lattice thermal conductivity", "of": {"temperature_K": 600}, "method": {"name": "the phonons' Boltzmann equation with three-phonon, four-phonon and isotope scattering, and wave-like tunnelling between branches, on forces from r²SCAN+rVV10", "program": "The DFT code, phono3py 4.13 and FourPhonon 1.3, with our own scripts for the force constants", "known_error": "In our test of r²SCAN near 300 K on 44 crystals that are bonded in three dimensions, it lay typically 13% above single crystals' measured values and 50% above polycrystals', and one in ten was off by a factor of 2."}, "notes": ["Se and S are ordered here on sites with like surroundings, over which a real sample may mix them at random. The conductivity is the ordered model's. Scattering by disorder is left out, so the disordered alloy's may be several times lower, above all where it mixes unlike masses.", "The conductivity is a mean over directions, for the perfect lattice as it is at 0 K, whether or not that survives to this temperature.", "The force constants were fitted to the forces in 296 randomly displaced supercells, with Born charges found by perturbation theory with r²SCAN.", "The strongest bonds set the cubic forces' share, which says little of a loosely held atom.", "The carriers' medians are weighted by the heat that each mode carries, and that of the free path needn't be the product of the other two. These medians follow whichever modes still carry the heat, so more scattering can raise them.", "Branches are counted from the lowest at each wavevector.", "The phonons' mesh has 2,197 wavevectors, and a listed mode's share of the heat is that of all its equivalent wavevectors together. The modes nearest Γ also stand for the longer waves that the mesh misses, so their shares, and those of the lowest frequencies, depend on the mesh. The four-phonon rates are sampled at random, so the lifetime and share of a mode that is scattered mostly that way can be far off.", "Tunnelling between branches is in the conductivity, and is left out of the shares of the heat and of the medians.", "An element's sites are numbered in the order in which the structure lists them.", "Wavevectors q are in the reciprocal axes of the conventional cell.", "The remaining notes are on the crystal's structure and ground state.", "The gap in r²SCAN+rVV10 is typically 20 to 30% too narrow, by our tests."], "structure": {"cell": {"a": 5.628, "b": 5.631, "c": 5.941, "alpha": 117, "beta": 117.19, "gamma": 90.33}, "sites": [["Ga", "1a", 0, 0, 0], ["P", "1a", 0.2349, 0.7563, 0.4998], ["Se", "1a", 0.3641, 0.4119, 0.2489], ["Se", "1a", 0.5903, 0.123, 0.7521], ["S", "1a", 0.1395, 0.6455, 0.7394], ["S", "1a", 0.897, 0.8554, 0.2585]], "relaxed_in": "r²SCAN+rVV10", "starting_structure": "a calculated one from the Open Quantum Materials Database"}, "values": {"conductivity_W_per_m_K": 2.5, "conductivity_by_axis_W_per_m_K": {"a": 2.2, "b": 2.1, "c": 2.7}, "principal_conductivities_W_per_m_K": [2.1, 2.3, 3.2], "isotopically_pure_conductivity_W_per_m_K": 2.5, "conductivity_in_100_nm_grains_W_per_m_K": 1.8, "conductivity_by_axis_within_one_100_nm_grain_W_per_m_K": {"a": 1.6, "b": 1.6, "c": 2.0}, "frequency_below_which_heat_is_carried_in_100_nm_grains_cm-1": {"50%": 47, "90%": 94}, "percent_of_heat_by_the_lowest_three_branches_in_100_nm_grains": 85, "lattice_thermal_diffusivity_mm2_per_s": 1.5, "isochoric_heat_capacity_MJ_per_m3_K": 1.67, "heat_carriers": {"median_free_path_nm": 27, "median_speed_km_per_s": 2.3, "median_lifetime_ps": 11, "percent_of_heat_capacity_that_carries_half_the_heat": 1.3}, "frequency_below_which_heat_is_carried_cm-1": {"50%": 41, "90%": 82}, "percent_of_heat_by_frequency_cm-1": {"0 to 20": 12, "20 to 40": 35, "40 to 60": 33, "60 to 80": 10, "80 to 100": 4, "100 to 120": 2, "over 120": 5}, "percent_of_heat_by_branch": {"1": 36, "2": 29, "3": 24, "4": 2, "5": 3, "6": 2, "7 to 18": 4}, "modes_that_carry_the_most_heat": [{"branch": 3, "at": "q = (0, 0, 1/13)", "equivalent_wavevectors": 2, "frequency_cm-1": 21, "speed_km_per_s": 3.8, "lifetime_ps": 67, "percent_of_heat": 1.8}, {"branch": 3, "at": "q = (1/13, 0, 0)", "equivalent_wavevectors": 2, "frequency_cm-1": 22, "speed_km_per_s": 4.1, "lifetime_ps": 36, "percent_of_heat": 1.1}, {"branch": 1, "at": "q = (1/13, 0, −1/13)", "equivalent_wavevectors": 2, "frequency_cm-1": 10, "speed_km_per_s": 2.4, "lifetime_ps": 88, "percent_of_heat": 1.0}, {"branch": 3, "at": "q = (1/13, 0, −1/13)", "equivalent_wavevectors": 2, "frequency_cm-1": 24, "speed_km_per_s": 4.5, "lifetime_ps": 25, "percent_of_heat": 1.0}, {"branch": 1, "at": "q = (0, 1/13, −1/13)", "equivalent_wavevectors": 2, "frequency_cm-1": 9, "speed_km_per_s": 2.1, "lifetime_ps": 110, "percent_of_heat": 1.0}, {"branch": 3, "at": "q = (0, 1/13, 0)", "equivalent_wavevectors": 2, "frequency_cm-1": 22, "speed_km_per_s": 4.1, "lifetime_ps": 30, "percent_of_heat": 1.0}, {"branch": 3, "at": "q = (0, 1/13, −1/13)", "equivalent_wavevectors": 2, "frequency_cm-1": 24, "speed_km_per_s": 4.4, "lifetime_ps": 26, "percent_of_heat": 1.0}, {"branch": 1, "at": "q = (0, 1/13, 0)", "equivalent_wavevectors": 2, "frequency_cm-1": 10, "speed_km_per_s": 2.8, "lifetime_ps": 56, "percent_of_heat": 0.9}], "heat_capacity_weighted_anharmonic_linewidth_percent_of_frequency": 2.5, "cubic_forces_at_classical_thermal_displacements_percent_of_harmonic": 22, "four_phonon_percent_of_heat_carrying_phonons_scattering": 18, "tunnelling_percent_of_conductivity": 3}, "ground_state": {"method": "r²SCAN+rVV10", "program": "dft", "energy_above_hull_meV_per_atom": 2, "magnetic_order": "none"}, "notes_on_the_results": {"notes": ["The direction of the lowest principal value lies 16° from b.", "The conductivity would be 25% higher without four-phonon scattering, and 1% lower in the relaxation-time approximation.", "Our own correction for the longest sound waves, which phono3py's mesh samples poorly, gives 9% of the conductivity.", "The grains' walls are taken to scatter every phonon. The conductivity in grains includes 0.08 W/(m K) of tunnelling, which was calculated again with the walls' scattering added to the modes' widths. The values by axis within one grain include tunnelling.", "Tunnelling isn't calculated again for the mean values without four-phonon scattering and with one isotope of each element, but is held at 0.08 W/(m K).", "By the fitted force constants, the lowest optical mode at Γ is 77 cm⁻¹, with 77% of its kinetic energy on Se (44% on Se2 and 33% on Se1) and 14% on S; and the lowest mode of the waves that double the cell, at q = (0, 1/2, 1/2), is 39 cm⁻¹, with 58% of its kinetic energy on Se (33% on Se1 and 25% on Se2), 22% on Ga and 12% on S (11% on S1). Under 40 cm⁻¹ the fit can be off by tens of cm⁻¹, and can hide a weak instability. A mode can be low because its atoms are heavy, so these shares needn't show which atom is held most loosely.", "A separate calculation of its harmonic spectrum, by frozen waves, found no imaginary mode at its own wavevectors."]}, "run_times": {"this_property": ["Drawing of randomly displaced supercells: 2 s on 4 vCPUs (AMD EPYC).", "r²SCAN+rVV10 single point, 94 runs: from 7 s to 15 s (both of those: 30 atoms, 12 k-points) on 16 vCPUs, summing to 14 min.", "r²SCAN+rVV10 single point, 206 runs: from 10 s (18 atoms, 12 k-points) to 22 s (30 atoms, 2×2×2 k-mesh) on 4 vCPUs (AMD EPYC), summing to 52 min.", "r²SCAN DFPT permittivity and Born charges with their ground state (6 atoms, 120 k-points, further k-points of its own for the field's response): 19 s on 16 vCPUs (Intel Xeon).", "phono3py and FourPhonon, phonon Boltzmann transport with three-phonon scattering and randomly sampled four-phonon processes, after a fit of force constants to given forces (6 atoms, 2,197 three-phonon q-points): 9.9 min on 16 vCPUs (AMD EPYC).", "Together these used 10 vCPU-hours."]}}